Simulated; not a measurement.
{"formula": "Ti4MnIn3", "space_group": "P4/mmm", "property": "a calculation that gave no result", "of": {"calculation": "the spins' linear response", "settings": {"transition": "Néel", "functional": "r2SCAN"}}, "method": {"name": "the spins' linear response, for the crystal as relaxed in r²SCAN", "program": "dft"}, "notes": ["The remaining notes are on the crystal's structure and ground state.", "r²SCAN can give a metal moments that are too large, or that the real one lacks, and can choose the wrong order."], "structure": {"cell": {"a": 3.017, "c": 15.477}, "sites": [["Ti", "2g", 0, 0, 0.0907], ["Ti", "2g", 0, 0, 0.3635], ["Mn", "1c", 0.5, 0.5, 0], ["In", "1d", 0.5, 0.5, 0.5], ["In", "2h", 0.5, 0.5, 0.2303]], "relaxed_in": "r²SCAN", "starting_structure": "a calculated one from the Alexandria database"}, "ground_state": {"method": "r²SCAN", "program": "dft", "energy_above_hull_meV_per_atom": 49, "magnetic_order": "antiferromagnetic"}, "notes_on_the_results": {"notes": ["The calculation in r²SCAN gave no ordering temperature. The response couldn't be completed, as happens where a moment dies on the finer mesh or the state is unstable, so there are no values."]}, "run_times": {"this_calculation": ["r²SCAN single point (16 atoms, 81 k-points, spin-polarised, light settings): 13 s on 4 vCPUs (AMD EPYC).", "r²SCAN single point with exchange couplings, stopped by an error (16 atoms, 324 k-points, spin-polarised): 11 min on 16 vCPUs (AMD EPYC).", "Together these used 2.8 vCPU-hours."]}}